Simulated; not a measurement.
{"property": "adsorption energy", "adsorbate": "BMe3", "adsorbate_name": "trimethylborane", "adsorbate_formula": "C3H9B", "surface": "α-quartz SiO₂(0001) with 9.7 geminal silanols per nm²", "series": ["Adsorption of compounds of B on α-quartz SiO₂(0001) with 9.7 geminal silanols per nm², changing the ligands", "Adsorption of the compounds MMe3 on α-quartz SiO₂(0001) with 9.7 geminal silanols per nm², changing the central atom M", "Adsorption of BMe3 on hydroxylated SiO₂, changing its form and face"], "definition": "The energy of the slab with one adsorbate, less those of the relaxed clean slab and the free adsorbate, so that a negative one means binding. It has no zero-point, thermal or spin–orbit term.", "method": "Plane-wave PAW DFT, with a dipole correction and Gaussian smearing of 0.01 eV, extrapolated to none. r²SCAN+rVV10 relaxed the slabs at a cutoff of 570 eV with the Γ point. rev-vdW-DF2, RPBE-D3, HSE06-D3 and ωB97M-V are self-consistent single points on those structures, at 510 eV (570 for ωB97M-V). D3 is the dftd3 library's, with zero damping for RPBE and Becke–Johnson damping for HSE06. The free adsorbate is in a box, at Γ, relaxed from a conformer that the learned potential OrbMol chose. The DFT code's cutoffs are the middle of a smooth edge, and its single points have its search for lower electronic states. The slab's runs have no spin, and that with the adsorbate was tested for a magnetic state.", "slab": "The slab was cut from the bulk crystal, with five planes of Si. Its lowest layers are held at the bulk's places, and their cut bonds are capped with OH. Its top was annealed with the learned potential PET-MAD-S 1.6, and r²SCAN+rVV10 then chose among several forms. Its cell has 35 Si, 84 O and 28 H, and one adsorbate on one side, which is 0.70 per nm².", "search": "The learned potential PET-MAD with D3 and another learned potential proposed poses from 240 starts and 48 further moves. DFT took a few steps in 10 trials, and went on to relax 4. The search was for the whole molecule, and didn't look for its reactions, whose products may lie much lower. Starts were put in contact, so a barrier may lie between the gas and a structure here.", "known_errors": "Against 14 measured energies of small molecules on hydroxylated silica, r²SCAN+rVV10 failed our check. It missed them by 0.51 eV on average (95% of their mean), mostly binding too strongly, and changes between like cases by 0.30 eV (326%). The other methods' errors in the energies were 83% in rev-vdW-DF2, 78% in RPBE-D3, 101% in HSE06-D3 and 93% in ωB97M-V. All but one of those cases set a powder against the best site of a small patch of glass, which has deep hollows and strained Si. They leave out additions across a Si–O bond, by a rule made after the first results. On quartz, the one crystal, r²SCAN+rVV10's error was 5%. None of those adsorbates had B. In 76 adsorptions of molecules on silicon and, less often, its oxide and nitride, mostly weak ones, the mean differences from our values corrected to CCSD(T) were 8% (0.05 eV) for r²SCAN+rVV10, 10% for rev-vdW-DF2, 12% for ωB97M-V, 15% for RPBE-D3 and 17% for HSE06-D3. In 70 random cases, two searches that were at least as thorough as this one differed by over 0.05 eV in five (by up to 1.2 eV, or about 50%), and in a sixth only one of them found a minimum with the molecule whole. So a lower structure is missed in a few per cent or more. In 25 cases, 1.3 to 2 times the area moved the energy by 0.02 eV on average (1%), and 0.19 at most. In 27 cases on nine crystalline faces, a slab half as thick again moved it by 0.01 eV on average (1%) and 0.08 at most, but on rutile TiO₂(110) the thickness moved it by up to 0.3 eV (12%).", "adsorption_energy_eV": {"r²SCAN+rVV10": -0.38, "rev-vdW-DF2": -0.32, "RPBE-D3": -0.33, "HSE06-D3": -0.35, "ωB97M-V": -0.4}, "agreement": "The 5 functionals agree on the sign. They span 0.08 eV, or 21% of r²SCAN+rVV10's value.", "in_r²SCAN+rVV10": {"geometry": {"about": "A bond here is a distance within 0.4 Å of the sum of two covalent radii, or 0.3 Å with H.", "binding": "No atom of it is within bonding distance of the surface, and it has no ordinary hydrogen bond.", "pair_that_comes_nearest_to_a_bond_ang": {"adsorbate B to surface O": 2.44}, "height_of_its_lowest_B_over_the_outermost_O_ang": 2.52, "largest_move_in_the_slab_but_for_H_ang": {"O": 0.06}, "shortest_distance_to_its_periodic_images_ang": 8.79}, "parts_of_the_energy_eV": {"straining_the_slab": 0.01, "straining_the_adsorbate": 0.05, "joining_the_two_in_those_shapes": -0.44}, "rVV10's_term_within_the_whole_eV": -0.25, "bader_charges_e": {"net_on_the_adsorbate's_atoms": -0.01}, "dipole_of_the_free_adsorbate_debye": 0.04, "shift_of_the_vacuum_level_on_adsorption_eV": 0.01, "structure": {"about": "In Å, from the slab's nearest atom, with z along the outward normal.", "cell_ang": [[12.878, 0.0, 0.0], [-6.439, 11.153, 0.0], [0.0, 0.0, 30.0]], "adsorbate": ["B -0.17 -1.76 2.49", "C -1.20 -0.56 2.63", "H -0.83 0.40 2.26", "H -1.38 -0.42 3.70", "H -2.17 -0.77 2.19", "C -0.69 -3.23 2.69", "H -1.70 -3.40 2.29", "H -0.02 -4.00 2.31", "H -0.78 -3.41 3.77", "C 1.38 -1.46 2.50", "H 1.99 -2.28 2.10", "H 1.68 -1.35 3.55", "H 1.65 -0.53 2.01"], "nearest_atoms_of_the_slab": ["H 0.00 0.00 0.00", "O -0.36 -1.81 0.07", "H 0.93 -4.80 -0.01", "H -1.32 -2.00 0.02", "H 2.40 1.21 0.10", "H 3.32 -3.57 0.10", "O 0.43 0.85 -0.22", "O 1.34 -3.94 -0.21", "H -3.65 -3.20 -0.01", "O -3.24 -2.33 -0.20", "O 3.35 1.41 0.11", "O 4.27 -3.37 0.11", "Si 0.60 -2.69 -0.93", "O -1.24 2.99 0.12", "H 4.60 -1.60 0.02", "O 0.60 -6.56 0.11", "H -2.19 2.79 0.12", "O -4.92 -0.19 0.12", "O -3.99 -4.95 0.10", "O 1.85 -1.77 -1.39", "H -0.35 -6.75 0.11", "Si -3.99 -1.08 -0.90", "Si -0.32 2.11 -0.91", "O -2.75 -0.17 -1.39"]}}, "orbital_levels_from_the_vacuum_eV": {"about": "A thin slab's edges differ from a thick crystal's, and may be those of either face. An empty level within 1.2 eV of the vacuum is left out.", "r²SCAN+rVV10": {"clean_slab_over_the_whole_zone": {"highest_filled": -8.37, "lowest_empty": -1.91}, "free_adsorbate": {"highest_filled": -7.38}, "with_the_adsorbate_on_the_mesh": {"highest_filled": -7.35, "lowest_empty": -1.92, "shares_of_those_on_the_adsorbate": [0.98, 0.02]}}, "HSE06": {"clean_slab_over_the_whole_zone": {"highest_filled": -9.29, "lowest_empty": -1.64}, "free_adsorbate": {"highest_filled": -8.11}, "with_the_adsorbate_on_the_mesh": {"highest_filled": -8.05, "lowest_empty": -1.65, "shares_of_those_on_the_adsorbate": [0.99, 0.02]}}}, "runs_below": "They are those on the slab with its adsorbate, and any that ran out of memory. The references' had like inputs, and are left out with their warnings. The first steps were stopped after six on purpose, which the DFT code can call a failure.", "run_times": ["relaxations with a learned potential, and not DFT (160 atoms): 46 s on one shared H100.", "search for poses with the learned potential PET-MAD-S 1.6.0 and D3 (160 atoms): 1,324 s on 16 vCPUs (Intel Xeon).", "r²SCAN+rVV10 first steps from several poses in the DFT code, 3 runs (160 atoms): 216 to 495 s each on 8 vCPUs (AMD EPYC, Intel Xeon).", "r²SCAN+rVV10 relaxation, 4 runs (160 atoms): 51 to 456 s each on 8 vCPUs (Intel Xeon).", "r²SCAN+rVV10 single point (160 atoms): 152 s on 8 vCPUs (AMD EPYC).", "rev-vdW-DF2 and RPBE single points (160 atoms): 34 s on 8 vCPUs (AMD EPYC).", "HSE06 single point (160 atoms): 268 s on 8 vCPUs (AMD EPYC).", "run in the DFT code that needed more memory: 859 s on 8 vCPUs (Intel Xeon).", "ωB97M-V single point (160 atoms): 455 s on 16 vCPUs (AMD EPYC)."]}